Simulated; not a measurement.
{"formula": "MgTi5In2", "space_group": "Amm2", "property": "a calculation that gave no result", "of": {"calculation": "magnetocrystalline anisotropy", "settings": {"functional": "r2SCAN", "self-consistent": false}}, "method": {"name": "magnetocrystalline anisotropy, for the crystal as relaxed in r²SCAN", "program": "dft"}, "notes": ["The remaining notes are on the crystal's structure and ground state.", "r²SCAN can give a metal moments that are too large, or that the real one lacks, and can choose the wrong order."], "structure": {"cell": {"a": 4.812, "b": 5.916, "c": 10.655}, "sites": [["Mg", "2a", 0, 0, 0], ["Ti", "2b", 0.5, 0, 0.3488], ["Ti", "4d", 0, 0.2332, 0.249], ["Ti", "4e", 0.5, 0.2569, 0.6057], ["In", "2a", 0, 0, 0.5073], ["In", "2b", 0.5, 0, 0.8439]], "relaxed_in": "r²SCAN", "starting_structure": "a calculated one from the Open Quantum Materials Database"}, "ground_state": {"method": "r²SCAN", "program": "dft", "energy_above_hull_meV_per_atom": 25, "magnetic_order": "ferromagnetic"}, "notes_on_the_results": {"notes": ["The anisotropy is not settled, since the spins' response to spin–orbit coupling could not be solved."]}, "run_times": {"this_calculation": ["r²SCAN single point with force-theorem magnetic anisotropy, stopped by an error (8 atoms, 256 k-points, spin-polarised): 49 s on 16 vCPUs (AMD EPYC)."]}}